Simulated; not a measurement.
{"material": "amorphous Si₅₃N₂₆H₁₃O₈ at 2.185 g/cm³", "nominal_atomic_percent": {"H": 13.0, "N": 26.0, "O": 8.0, "Si": 53.0}, "how_its_cells_were_made": "Learned potentials (NEPs) cooled 6 melts of about 108 atoms (starting temperature 3500 to 4000 K) at 7.6 to 34 K/ps, at the stated density. Of several coolings of each, the amorphous one of lowest energy was annealed by the learned potential PET-MAD. The amorphous ones were 6 from NEP89. VASP, in r²SCAN+rVV10 without spin, then relaxed each glass's atoms at 0 K. Springs hindered gas molecules from forming while it was hot, and O from bonding to C or H. The density is an input. So fast a quench leaves far more dangling bonds than a real film has, and the composition may really crystallise or unmix.", "cell": "Number 4 of 6. One cell's values scatter about the glass's.", "atoms_in_the_cell": {"H": 14, "N": 28, "O": 9, "Si": 57}, "structure": {"method": "A learned potential's quench, last relaxed in r²SCAN+rVV10 by our DFT code.", "cubic_cell_side_angstrom": 11.78, "positions_angstrom": {"H": [[6.97, 10.75, 1.5], [5.06, 10.76, 3.49], [7.91, 9.8, 5.08], [4.54, 4.47, 2.49], [2.57, 6.08, 2.59], [5.84, 6.95, 8.54], [2.71, 8.68, 2.47], [1.6, 9.51, 0.49], [2.4, 4.5, 10.79], [3.96, 8.47, 11.56], [5.63, 8.49, 1.36], [4.72, 6.57, 2.48], [3.89, 11.53, 0.39], [1.95, 0.33, 10.4]], "N": [[8.39, 3.19, 6.97], [4.43, 0.2, 11.44], [6.79, 1.51, 5.15], [8.79, 5.68, 5.37], [6.11, 11.33, 6.9], [6.23, 2.22, 11.01], [4.96, 11.31, 4.33], [3.38, 3.65, 7.46], [6.23, 3.9, 5.32], [10.72, 1.62, 6.97], [1.66, 1.36, 8.04], [1.38, 2.71, 5.74], [3.69, 1.13, 6.1], [5.67, 2.13, 7.69], [3.99, 11.72, 8.68], [2.17, 0.82, 3.72], [3.58, 2.8, 0.75], [5.65, 4.36, 9.28], [8.03, 8.32, 6.48], [7.83, 10.77, 4.74], [4.66, 2.15, 3.48], [8.23, 0.9, 8.59], [10.95, 4.35, 6.45], [2.18, 3.5, 3.11], [6.56, 11.35, 9.75], [3.71, 2.33, 9.82], [11.34, 2.42, 4.22], [9.97, 2.7, 9.36]], "O": [[11.76, 5.86, 11.22], [1.71, 5.46, 6.3], [2.05, 6.92, 10.11], [1.89, 8.35, 7.88], [3.55, 6.32, 8.07], [0.46, 5.37, 8.65], [4.25, 5.69, 5.69], [11.55, 7.82, 9.29], [11.54, 7.08, 6.79]], "Si": [[2.11, 3.78, 0.26], [9.03, 3.91, 10.19], [11.17, 0.83, 1.6], [6.44, 11.6, 5.22], [4.61, 3.17, 8.6], [8.75, 9.39, 7.55], [7.69, 7.09, 5.44], [2.93, 7.58, 8.9], [0.03, 0.65, 7.97], [11.45, 2.79, 5.92], [7.35, 11.23, 8.16], [8.74, 5.77, 8.73], [7.83, 7.33, 3.13], [3.83, 0.84, 4.38], [10.93, 1.41, 10.1], [5.89, 5.51, 5.86], [11.16, 10.27, 4.53], [11.31, 6.04, 2.82], [3.2, 5.26, 6.87], [9.12, 5.41, 3.65], [10.58, 5.82, 0.61], [6.45, 7.58, 9.94], [9.74, 3.66, 0.62], [3.78, 3.19, 2.45], [0.24, 8.33, 7.76], [6.79, 2.68, 6.45], [6.24, 2.72, 4.02], [11.33, 8.43, 2.93], [11.03, 10.26, 6.98], [0.99, 11.41, 3.1], [7.44, 1.0, 10.29], [1.62, 4.97, 2.3], [9.43, 0.32, 11.65], [5.94, 7.1, 1.81], [8.91, 7.28, 11.75], [0.26, 5.54, 7.02], [6.74, 3.83, 10.57], [8.4, 3.36, 2.7], [0.52, 6.47, 9.85], [2.74, 0.96, 9.32], [6.83, 6.04, 11.69], [9.3, 2.05, 7.91], [9.99, 1.74, 3.35], [9.16, 11.37, 3.8], [2.54, 2.24, 6.81], [8.47, 10.79, 1.57], [4.84, 0.61, 7.33], [1.5, 9.41, 1.98], [8.73, 8.0, 9.5], [9.26, 4.73, 6.7], [4.51, 1.93, 11.32], [1.32, 2.36, 4.05], [4.46, 8.78, 10.19], [6.45, 5.49, 8.23], [9.24, 8.65, 1.81], [4.89, 11.06, 10.03], [0.08, 2.51, 0.18]]}}, "density": {"method": "It's an input.", "g_per_cm3": 2.18}, "pressure": {"method": "The static pressure at that density, in r²SCAN+rVV10 by our DFT code.", "known_error": "It was within 1.5 GPa of VASP's in 19 films. It depends on the quench, and isn't a prediction of a deposited film's stress.", "gpa": -1.5}, "thermal_conductivity": {"method": "Calculated by the harmonic theory of Allen and Feldman, in r²SCAN+rVV10 without spin, by our plane-wave PAW DFT code. That relaxed the cell's atoms again at its volume, to 0.003 eV/Å, and found its force constants by perturbation theory, at 500 eV and the k-point (¼, ¼, ¼). They were interpolated to 4×4×4 wavevectors, with the long-ranged forces of the Born charges. A mode's diffusivity sums its couplings to the others by the heat flux, and we gave that sum's delta function a Gaussian's standard deviation of 1.4 meV, which is four spacings of the lower half of the modes. The modes have Bose–Einstein statistics, and the structure is frozen at every temperature. Anharmonicity, the long free paths of sound waves, any electrons' heat and a film's interfaces are left out.", "known_error": "It failed its check, and can read far too low. For 17 films of silicon nitride, silicon and carbon at room temperature, it gave a median 0.7 of the measured value, and 0.4 to 1.0 for eight in ten. It told them apart no better than one constant does. Hydrogenated silicon came out at a third of the measured value, and a bulk diamond-like carbon at under a tenth. Three carbon films read 0.8 to 1.5 at room temperature, and 0.4 to 0.9 at 100 K.", "cautions": ["Some of these results are doubtful; see the notes after them."], "at_300_k_w_per_m_k": 0.616, "along_x_y_and_z_at_300_k_w_per_m_k": [0.739, 0.49, 0.62], "by_temperature_w_per_m_k": {"100 K": 0.309, "150 K": 0.436, "200 K": 0.519, "250 K": 0.576, "300 K": 0.616, "400 K": 0.667, "500 K": 0.697, "600 K": 0.715}, "notes_on_the_results": {"cautions": ["In this cell, halving or doubling the Gaussian changes the value at 100 K by 10%."]}}, "dielectric_response": {"method": "Perturbation theory in r²SCAN+rVV10 by our DFT code, on a shifted 2×2×2 mesh, with the ions' part from the harmonic modes at Γ. One soft mode can dominate that part in a cell.", "known_error": "These weren't checked against measurements, and defect levels in a quenched cell's gap can inflate them. In 16 cells the electronic constant was a median 7% above that of a method in VASP, and the static one 11%.", "electronic_dielectric_constant": 5.96, "static_dielectric_constant": 8.32, "mean_born_charges_e": {"H": -0.27, "N": -2.69, "O": -2.1, "Si": 1.72}}, "run_times": ["r²SCAN+rVV10 relaxation, perturbation theory with a field and Allen–Feldman sums in our DFT code (108 atoms): 937 s on 16 vCPUs (AMD EPYC)."]}